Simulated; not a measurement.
{"formula": "Lu5Sn3O", "space_group": "I4/mcm", "property": "magnetic moments under pressure", "method": {"name": "r²SCAN, from cells of slightly less and more volume with the shape and atoms relaxed, at 0 K", "program": "dft", "known_error": "In our tests of r²SCAN on three strongly magnetic metals, the net moment's fall with pressure was within 12% of the measured one in two of them, but three times too small in YFe₂, and in 29 crystals whose d ln m/d ln V was 1 or more, another meta-GGA found no magnetic order in half, and typically differed by a factor of two in the rest."}, "notes": ["The values leave out spin–orbit coupling."], "caution": "The crystal's structure or ground state is in some doubt; see the notes after the results.", "values": {"log_moment_slope_with_log_volume": -0.35, "hydrostatic_bulk_modulus_GPa": 75.3}, "structure": {"cell": {"a": 7.97, "c": 13.491}, "sites": [["Lu", "4c", 0, 0, 0], ["Lu", "16l", 0.1508, 0.6508, 0.1499], ["Sn", "4a", 0, 0, 0.25], ["Sn", "8h", 0.353, 0.853, 0], ["O", "4b", 0, 0.5, 0.25]], "relaxed_in": "r²SCAN", "starting_structure": "a guess, made by putting other elements into another crystal's structure, and relaxing or resizing it with learned potentials"}, "ground_state": {"method": "r²SCAN", "program": "dft", "energy_above_hull_meV_per_atom": 0, "magnetic_order": "ferromagnetic", "kind_of_order_is_decided_in_this_method": false}, "notes_on_the_results": {"notes": ["With 2% less and more volume (steps of 0.02 in ln V), and the shape and atoms relaxed, in the same magnetic order, the pressure changes by +1.57 and −1.44 GPa, which is a bulk modulus of 75.3 GPa. Each 1% of volume changes a by 0.36% and c by 0.27%.", "The integral of the spin density's size, which is 0.15 μB per atom, changes by +0.76% when squeezed and by −0.63% when stretched, so d ln m/d ln V is −0.35. The net moment changes by +0.009 and −0.007 μB per formula unit.", "The remaining notes are on the crystal's structure and ground state.", "The magnetic order is undecided, since a rougher run with opposed spins, which are slight within the atomic spheres, ended near or below parallel spins and wasn't followed up. DFT often gives a metal weak moments that the real one lacks, so this one's may not be real."]}, "run_times": {"this_property": ["r²SCAN relaxation in a fixed cell, 5 runs (18 atoms, 200 k-points, spin-polarised): from 29 s (1 step) to 1.9 min (4 steps) on 16 vCPUs, summing to 6.0 min."]}}